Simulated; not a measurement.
{"formula": "Ca3InN3", "space_group": "Cmcm", "property": "lattice thermal conductivity", "of": {"temperature_K": 300}, "method": {"name": "the phonons' Boltzmann equation with three-phonon, four-phonon and isotope scattering, and wave-like tunnelling between branches, on forces from r²SCAN", "program": "The DFT code, phono3py 4.13 and FourPhonon 1.3, with our own scripts for the force constants", "known_error": "In our test of r²SCAN near 300 K on 44 crystals that are bonded in three dimensions, it lay typically 13% above single crystals' measured values and 50% above polycrystals', and one in ten was off by a factor of 2."}, "notes": ["The crystal is taken as perfectly ordered, and any mixing of its elements on one kind of site, as in a solid solution, would usually lower the conductivity, and greatly if their masses differ widely.", "The conductivity is a mean over directions, for the perfect lattice as it is at 0 K, whether or not that survives to this temperature.", "The force constants were fitted to the forces in 100 randomly displaced supercells, with Born charges found by perturbation theory with r²SCAN.", "The strongest bonds set the cubic forces' share, which says little of a loosely held atom.", "The carriers' medians are weighted by the heat that each mode carries, and that of the free path needn't be the product of the other two. These medians follow whichever modes still carry the heat, so more scattering can raise them.", "Branches are counted from the lowest at each wavevector.", "The phonons' mesh has 550 wavevectors, and a listed mode's share of the heat is that of all its equivalent wavevectors together. The modes nearest Γ also stand for the longer waves that the mesh misses, so their shares, and those of the lowest frequencies, depend on the mesh.", "Tunnelling between branches is in the conductivity, and is left out of the shares of the heat and of the medians.", "An element's sites are numbered in the order in which the structure lists them.", "Wavevectors q are in the reciprocal axes of the conventional cell."], "caution": "The crystal's structure or ground state is in some doubt; see the notes after the results.", "values": {"conductivity_W_per_m_K": 5.3, "conductivity_by_axis_W_per_m_K": {"a": 5.3, "b": 4.6, "c": 6.0}, "isotopically_pure_conductivity_W_per_m_K": 5.4, "conductivity_in_100_nm_grains_W_per_m_K": 3.3, "conductivity_by_axis_within_one_100_nm_grain_W_per_m_K": {"a": 3.2, "b": 2.8, "c": 3.7}, "frequency_below_which_heat_is_carried_in_100_nm_grains_cm-1": {"50%": 80, "90%": 286}, "percent_of_heat_by_the_lowest_three_branches_in_100_nm_grains": 62, "lattice_thermal_diffusivity_mm2_per_s": 2.6, "isochoric_heat_capacity_MJ_per_m3_K": 2.05, "heat_carriers": {"median_free_path_nm": 50, "median_speed_km_per_s": 3.3, "median_lifetime_ps": 12, "percent_of_heat_capacity_that_carries_half_the_heat": 0.48}, "frequency_below_which_heat_is_carried_cm-1": {"50%": 57, "90%": 218}, "percent_of_heat_by_frequency_cm-1": {"0 to 50": 43, "50 to 100": 34, "100 to 150": 5, "150 to 200": 5, "200 to 250": 4, "250 to 300": 2, "300 to 350": 2, "over 350": 3}, "percent_of_heat_by_branch": {"1": 30, "2": 31, "3": 16, "4": 2, "5": 1, "6": 1, "7 to 42": 19}, "modes_that_carry_the_most_heat": [{"branch": 1, "at": "q = (0, 0, 1/11)", "equivalent_wavevectors": 2, "frequency_cm-1": 20, "speed_km_per_s": 3.3, "lifetime_ps": 220, "percent_of_heat": 5.1}, {"branch": 2, "at": "q = (1/5, 1/5, 0)", "equivalent_wavevectors": 4, "frequency_cm-1": 33, "speed_km_per_s": 3.4, "lifetime_ps": 93, "percent_of_heat": 4.6}, {"branch": 1, "at": "q = (1/5, 0, 0)", "equivalent_wavevectors": 2, "frequency_cm-1": 24, "speed_km_per_s": 3.3, "lifetime_ps": 150, "percent_of_heat": 4.6}, {"branch": 1, "at": "q = (0, 1/5, 0)", "equivalent_wavevectors": 2, "frequency_cm-1": 22, "speed_km_per_s": 3.4, "lifetime_ps": 170, "percent_of_heat": 4.3}, {"branch": 2, "at": "q = (0, 0, 1/11)", "equivalent_wavevectors": 2, "frequency_cm-1": 20, "speed_km_per_s": 3.3, "lifetime_ps": 180, "percent_of_heat": 4.2}, {"branch": 3, "at": "q = (0, 1/5, 1/11)", "equivalent_wavevectors": 4, "frequency_cm-1": 50, "speed_km_per_s": 5.3, "lifetime_ps": 20, "percent_of_heat": 2.1}, {"branch": 1, "at": "q = (0, 1/5, 1/11)", "equivalent_wavevectors": 4, "frequency_cm-1": 30, "speed_km_per_s": 3.3, "lifetime_ps": 50, "percent_of_heat": 2.1}, {"branch": 3, "at": "q = (1/5, 1/5, 1/11)", "equivalent_wavevectors": 8, "frequency_cm-1": 67, "speed_km_per_s": 5.3, "lifetime_ps": 9.8, "percent_of_heat": 2.0}], "heat_capacity_weighted_anharmonic_linewidth_percent_of_frequency": 2.1, "cubic_forces_at_classical_thermal_displacements_percent_of_harmonic": 17, "four_phonon_percent_of_heat_carrying_phonons_scattering": 7, "tunnelling_percent_of_conductivity": 6}, "structure": {"cell": {"a": 9.132, "b": 10.407, "c": 5.031}, "sites": [["Ca", "4c", 0, 0.1026, 0.25], ["Ca", "8g", 0.2464, 0.3791, 0.25], ["In", "4c", 0, 0.6707, 0.25], ["N", "4c", 0, 0.881, 0.25], ["N", "8g", 0.2227, 0.6233, 0.25]], "relaxed_in": "r²SCAN", "starting_structure": "a calculated one from the Open Quantum Materials Database"}, "ground_state": {"method": "r²SCAN", "program": "dft", "energy_above_hull_meV_per_atom": 57, "magnetic_order": "none"}, "notes_on_the_results": {"notes": ["The conductivity would be 7% higher without four-phonon scattering, and 1% lower in the relaxation-time approximation.", "Our own correction for the longest sound waves, which phono3py's mesh samples poorly, gives 15% of the conductivity.", "The grains' walls are taken to scatter every phonon. The conductivity in grains includes 0.34 W/(m K) of tunnelling, which was calculated again with the walls' scattering added to the modes' widths. The values by axis within one grain include tunnelling.", "Tunnelling isn't calculated again for the mean values without four-phonon scattering and with one isotope of each element, but is held at 0.34 W/(m K).", "By the fitted force constants, the lowest optical mode at Γ is 101 cm⁻¹, with 46% of its kinetic energy on Ca (35% on Ca2 and 11% on Ca1) and 46% on In; and the lowest mode of the waves that double the cell, at the zone-boundary point q = (1, 0, 0), is 62 cm⁻¹, with 44% of its kinetic energy on In, 36% on Ca (34% on Ca2) and 20% on N (18% on N2). A mode can be low because its atoms are heavy, so these shares needn't show which atom is held most loosely.", "A separate calculation of its harmonic spectrum, by frozen waves, found no imaginary mode at its own wavevectors.", "The remaining notes are on the crystal's structure and ground state.", "In r²SCAN, a gap as narrow as this crystal's is often half the real one, or less."]}, "run_times": {"this_property": ["Drawing of randomly displaced supercells: 2 s on 4 vCPUs (AMD EPYC).", "r²SCAN single point, 104 runs: from 13 s (56 atoms, 18 k-points) to 63 s (70 atoms, 36 k-points) on 16 vCPUs (AMD EPYC), summing to 48 min.", "r²SCAN DFPT permittivity and Born charges with their ground state (14 atoms, 168 k-points, further k-points of its own for the field's response): 57 s on 16 vCPUs (AMD EPYC).", "phono3py and FourPhonon, phonon Boltzmann transport with three-phonon scattering and randomly sampled four-phonon processes, after a fit of force constants to given forces (14 atoms, 550 three-phonon q-points): 3.9 min on 16 vCPUs (Intel Xeon).", "Together these used 14 vCPU-hours."]}}